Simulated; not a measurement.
{"formula": "Hf2RuAu3", "space_group": "P4mm", "property": "relaxed structure and formation energy", "method": {"name": "r²SCAN", "program": "our DFT code", "known_error": "On alloys and other crystals with few anions or none in our tests, it missed measured formation enthalpies by 0.05 eV per atom and volumes by 1.5% on average. Its competing phases and elements may have used any of our builds. Put on one zero, their energies agreed within 0.13 meV per atom in nine of ten, but about one magnetic run in fifty ended in another state."}, "notes": ["A learned potential took the relaxation's first steps, and DFT finished it. No distortion of lower symmetry was looked for, except any that an order of spins or orbitals brings, so the crystal may be unstable against one.", "The values with spin–orbit coupling rest on a further run, with no atom moved. All the others leave it out. In our tests on six compounds, our DFT code and VASP differed by 0.01 eV per atom on average in the coupling's effect on the formation energy.", "The hull is built from a list of measured and predicted phases of these elements, in the same method. Most of those were relaxed by a learned potential and then loosely by DFT, which in a few left the potential's cell as it was.", "In our tests the cohesive energies of 22 transition metals missed by 0.4 eV per atom on average, and a compound carries its elements' errors in proportion.", "The states at the Fermi level are averaged over about 0.1 eV.", "A label such as Hf1 counts that element's sites, in the structure's order.", "The formation energy is relative to hcp Hf, hcp Ru and fcc Au.", "Our list of phases has no other structure of this formula, so none was compared."], "structure": {"cell": {"a": 3.492, "c": 8.739}, "sites": [["Hf", "1a", 0, 0, 0], ["Hf", "1b", 0.5, 0.5, 0.4775], ["Ru", "1a", 0, 0, 0.3264], ["Au", "1a", 0, 0, 0.6557], ["Au", "1b", 0.5, 0.5, 0.1538], ["Au", "1b", 0.5, 0.5, 0.828]], "relaxed_in": "r²SCAN", "before_relaxation": {"source": "a calculated one from the Open Quantum Materials Database", "space_group": "P4mm", "cell": {"a": 3.506, "c": 8.777}, "sites": [["Hf", "1a", 0, 0, 0], ["Hf", "1b", 0.5, 0.5, 0.4766], ["Ru", "1a", 0, 0, 0.3278], ["Au", "1a", 0, 0, 0.6554], ["Au", "1b", 0.5, 0.5, 0.1541], ["Au", "1b", 0.5, 0.5, 0.8281]]}}, "values": {"formation_energy_eV_per_atom": -0.568, "energy_above_hull_meV_per_atom": 56, "cohesive_energy_eV_per_atom": 5.45, "band_gap_eV": 0.0, "states_at_fermi_level_per_eV_per_atom": 0.2, "unenhanced_sommerfeld_coefficient_mJ_per_K2_per_mol_of_atoms": 0.48, "density_g_per_cm3": 16.35, "volume_Å3_per_atom": 17.76, "magnetic_order": "none", "formation_energy_with_spin_orbit_eV_per_atom": -0.597, "band_gap_with_spin_orbit_eV": 0.0, "states_at_fermi_level_with_spin_orbit_per_eV_per_atom": 0.2, "dimensions_of_bonding": 3, "is_polar": true, "nearest_neighbours_Å": {"Hf–Ru": 2.8, "Hf–Au": 2.81, "Au–Au": 2.85, "Ru–Au": 2.88}, "neighbours": {"Hf1": "9 Au (4 at 2.81, 4 at 2.89 and 1 at 3.01 Å), 1 Ru at 2.85 Å and 4 Hf at 3.49 Å", "Hf2": "4 Ru at 2.80 Å, 6 Au (1 at 2.83, 4 at 2.92 and 1 at 3.06 Å) and 4 Hf at 3.49 Å", "Ru": "5 Hf (4 at 2.80 and 1 at 2.85 Å) and 5 Au (1 at 2.88 and 4 at 2.89 Å)", "Au1": "1 Ru at 2.88 Å, 4 Au at 2.89 Å and 5 Hf (4 at 2.92 and 1 at 3.01 Å)", "Au2": "5 Hf (4 at 2.81 and 1 at 2.83 Å), 1 Au at 2.85 Å and 4 Ru at 2.89 Å", "Au3": "5 Au (1 at 2.85 and 4 at 2.89 Å) and 5 Hf (4 at 2.89 and 1 at 3.06 Å)"}, "shortest_distances_of_other_pairs_Å": {"Ru–Ru": 3.49}, "lowest_mixture_of_other_formulas": [{"formula": "HfAu3", "space_group": "Pmmn", "share_of_atoms": 0.667, "formation_energy_eV_per_atom": -0.505, "structure_is_from": "the Materials Project"}, {"formula": "HfRu", "space_group": "Pm-3m", "share_of_atoms": 0.333, "formation_energy_eV_per_atom": -0.864, "structure_is_from": "the Materials Project"}], "energy_above_that_mixture_meV_per_atom": 56}, "notes_on_the_results": {"notes": ["No lower state came from starting with parallel or opposed spins."]}, "run_times": {"relaxation_and_ground_state": ["The learned potential PET-MAD, first guess at the structure, which DFT may not use (6 atoms): 11 s on 4 vCPUs (AMD EPYC).", "Our DFT code, r²SCAN single point, 12 runs: from 7 s (6 atoms, 294 k-points, light settings) to 40 s (12 atoms, 147 k-points, spin-polarised, light settings) on 4 vCPUs (AMD EPYC), summing to 3.9 min.", "Our DFT code, r²SCAN relaxation (6 atoms, 384 k-points, 6 steps): 30 s on 4 vCPUs (AMD EPYC).", "Our DFT code, r²SCAN single point with band energies (6 atoms, 384 k-points, bands at 205 k-points): 25 s on 4 vCPUs (AMD EPYC).", "Our DFT code, r²SCAN single point with density of states (6 atoms, 216 k-points, 1,728-point k-mesh for the density of states): 21 s on 4 vCPUs (AMD EPYC).", "Our DFT code, r²SCAN+SOC single point with density of states (6 atoms, 216 k-points, 1,728-point k-mesh for the density of states): 23 s on 16 vCPUs (AMD EPYC).", "Together these used 27 vCPU-minutes."]}}